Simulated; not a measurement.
{"step": "CH3O* → HCHO* + H*", "face": "ZrSi₂(021)", "about": "Part of a network of reactions for the thermal atomic layer deposition of ZrSi2 on itself. The slab was cut from the crystal at rev-vdW-DF2's lattice (a = 3.698, b = 14.789, c = 3.674 Å), and is 8.9 Å thick, with its lowest 56% of atoms held and Si outermost. In rev-vdW-DF2 it had the lowest surface energy, by only 2.8%, of 36 endings of 9 low-index faces that aren't polar, each in its smallest cell, at chemical potentials midway between those of the film's equilibria with its two neighbouring solids. In rev-vdW-DF2's tests of this slab with Cl, CO and an adatom, a finer k-mesh than the energies' moved an energy of adsorption by up to 0.02 eV (1.3%), a wider cell (where the site was the same) by 0.03 eV (2.3%), and more held layers by 0.10 eV (7.1%), where the percentages are of those energies' mean size. By rev-vdW-DF2's static energies this ending would take up more Si even at the film's Si-poor limit, so a lone fragment here binds to a face that would probably be partly covered.", "method": "Plane-wave PAW DFT in our DFT code. rev-vdW-DF2 made the structures and vibrations, from starts that learned potentials proposed, and r²SCAN+rVV10, optB88-vdW and RPBE are single points on those structures. optB88-vdW is close kin to rev-vdW-DF2, so their agreement shows little, and RPBE has no dispersion, so it binds large fragments too weakly. A star marks what is adsorbed. Each fragment is alone in its cell on a clean face, where a film that grows is crowded and rough. Energies are electronic, with no zero-point energy unless they say so. The slab is Zr18Si36, with its lowest 30 atoms held, in a cell of 0.92 nm² by 25 Å, with a dipole correction. Its k-mesh is 2×2 shifted for structures and 3×3 for energies, which are extrapolated from a Gaussian smearing of 0.2 eV. Each energy had a search for lower electronic states. rev-vdW-DF2's also tested for a magnet, and the other methods have spin only where it found one. Wavenumbers are with the slab held still, so by the reduced mass the stretch of a bond to one of its atoms is too low, by up to about half where that atom is much the lighter. Reactants and products are each at their lowest found, and apart, from runs that aren't among those timed here. Atoms count as bonded within 1.22 times the sum of their covalent radii plus 0.1 Å, and hollows of different stacking aren't told apart.", "search": "The learned potential PET-MAD began 18 scans and 40 guesses with the bonds half made, and refined the lowest, which it also tried at 24 other places. Another learned potential climbed from 32 copies of the lowest tops. DFT tried 4 of the lowest paths, and a lower one may exist. Moves between sites and conformers are taken to be faster than the step. One calculator jumped between all these structures, which is the likely cause of any warning on its trajectory's energy.", "known_errors": ["Against 15 barriers of small molecules on Ru, Rh, Ir and NiAl, derived from measurements (three are those of functionals that match molecular beams, one of them RPBE), the mean absolute error was 0.41 eV (46% of the mean size) in rev-vdW-DF2, 0.50 (55%) in r²SCAN+rVV10, 0.35 (39%) in optB88-vdW and 0.16 (18%) in RPBE. On average rev-vdW-DF2 put the 7 from the gas 0.56 eV (77%) too low, the 5 splittings on the surface 0.29 eV (31%) too low and the 3 recombinations 0.28 eV (22%) too high. In rev-vdW-DF2, 29 differences between them of over 0.2 eV (0.87 on average) were 58% off, and 86% had the right sign. So rev-vdW-DF2 missed our pass mark (0.2 eV and 25%, with differences under 50% off and 85% right in sign). RPBE met it. Trends between faces are barely tested. No measured case had a halogen, a precursor or a large ligand, or was on Mo or a silicide.", "A random 162 steps were searched again on PET-MAD alone, about three times as hard and from another seed. In rev-vdW-DF2 its top was over 0.1 eV lower (about 14% of a typical barrier) in 24, and that much higher in 11. Only 10 of the lower ones were converged saddles that lead to the products, and those were at most 0.5 eV lower.", "As a test of the program alone, VASP made r²SCAN+rVV10 single points on the same structures for 1099 steps of smaller fragments without spin. Its barriers differed from our DFT code's by a mean 0.004 eV (0.6% of their mean size), and by at most 0.03."], "outcome": "The top is a saddle that was converged on DFT's forces, with a negative curvature along its mode. DFT relaxations from its two sides gave the structures before and after it. Those could stop at 0.05 eV/Å, so either may be a shelf and no true minimum.", "top_above_the_reactants_eV": {"rev-vdW-DF2": 1.63, "r²SCAN+rVV10": 1.74, "optB88-vdW": 1.7, "RPBE": 1.81, "range": "0.18 eV, 10% of their mean size (0.11 eV without RPBE)"}, "reaction_energy_eV": {"rev-vdW-DF2": 0.39, "r²SCAN+rVV10": 0.4, "optB88-vdW": 0.4, "RPBE": 0.45, "range": "0.06 eV, 15% of their mean size (0.01 eV without RPBE)", "signs": "agree"}, "rates": {"about": "By transition-state theory, at kT/h over the highest in free energy of the top and the two sides, with no tunnelling, diffusion or count of equivalent paths. Where two fragments meet, a constant is per site, and is to be multiplied by both coverages. The adsorbate's atoms vibrate harmonically on a rigid slab, with imaginary modes and those under 50 cm⁻¹ raised to that, which understates the entropy of what is loosely bound.", "°C": [200, 300, 400], "forward": {"rev-vdW-DF2_zero_point_change_to_the_top_eV": -0.2, "rev-vdW-DF2_prefactor_over_the_top_at_300_°C_per_s": "6.5e+11", "log10_rate_constant_per_s": {"rev-vdW-DF2": [-3.5, -0.8, 1.1], "r²SCAN+rVV10": [-4.6, -1.7, 0.3], "optB88-vdW": [-4.3, -1.4, 0.6], "RPBE": [-5.4, -2.3, -0.2], "range": [1.9, 1.5, 1.3], "range_without_RPBE": [1.1, 0.9, 0.8]}}, "backward": {"rev-vdW-DF2_zero_point_change_to_the_top_eV": -0.06, "rev-vdW-DF2_prefactor_over_the_top_at_300_°C_per_s": "4.6e+12", "log10_rate_constant_per_s": {"rev-vdW-DF2": [0.1, 2.3, 3.9], "r²SCAN+rVV10": [-1.0, 1.5, 3.2], "optB88-vdW": [-0.6, 1.8, 3.4], "RPBE": [-1.2, 1.3, 3.0], "range": [1.3, 1.0, 0.9], "range_without_RPBE": [1.1, 0.8, 0.7]}}}, "in_rev-vdW-DF2": {"apart": {"CH3O*": "O to 1 Si and 1 Zr", "HCHO*": "C to 1 Si; O to 1 Zr", "H*": "H to 1 Si and 1 Zr"}, "along_the_path": {"before": {"eV_against_the_top_on_the_structures_mesh": -1.59, "parting_C1–H4_Å": 1.1, "bonded": "O to 1 Si and 1 Zr"}, "top": {"eV_against_the_top_on_the_structures_mesh": 0.0, "parting_C1–H4_Å": 1.76, "bonded": "C to 1 Zr; H to 1 Si and 1 Zr; O to 1 Si and 1 Zr"}, "after": {"eV_against_the_top_on_the_structures_mesh": -0.28, "parting_C1–H4_Å": 2.58, "bonded": "C to 1 Zr; H to 1 Si and 1 Zr; O to 1 Si and 1 Zr"}}, "at_the_top": {"bonds_to_the_slab_Å": {"C1–Zr(s)": [2.4], "H4–Si(s)": [1.69], "H4–Zr(s)": [2.13], "O5–Si(s)": [1.75], "O5–Zr(s)": [2.31]}, "own_bonds_Å": {"C1–H2": 1.1, "C1–H3": 1.1, "C1–O5": 1.41}, "bader_charge_e": -1.41, "bader_charges_e": {"C1": 0.21, "H2": 0.05, "H3": 0.04, "H4": -0.41, "O5": -1.31}, "work_function_eV": {"clean": 4.95, "with_it": 4.58}, "d_band_centre_of_the_bonded_atoms_when_clean_eV": 1.31, "largest_move_of_a_slab_atom_Å": 0.33, "wavenumbers_cm-1": "513i 149 252 282 388 456 562 820 874 1078 1160 1208 1404 2931 3043", "structure_Å": "C1 0.00 0.00 1.19; H2 -0.65 0.00 2.07; H3 0.98 0.49 1.33; H4 -0.61 1.46 0.41; O5 0.08 -1.30 0.65; Zr(s) -1.13 -0.12 -0.92; Si(s) -1.80 2.60 0.02; Si(s) 1.18 -1.68 -0.67"}}, "run_times": ["a search for a fragment's poses with the learned potential PET-MAD (59 atoms): 112 s on 16 vCPUs (Intel Xeon).", "a search for a step's saddles with the learned potential PET-MAD (59 atoms): 841 s on 16 vCPUs (Intel Xeon).", "rev-vdW-DF2 search for a saddle and its ends in our DFT code, with the learned potential PET-MAD choosing the steps, 2 runs (59 atoms): 616 to 752 s each on 16 vCPUs (Intel Xeon).", "rev-vdW-DF2 relaxation of a slab in our DFT code (54 atoms): 18 s on 16 vCPUs (AMD EPYC).", "rev-vdW-DF2 single point on a slab in our DFT code, with a search for lower electronic states, 3 runs (54 to 59 atoms): 11 to 116 s each on 16 vCPUs (AMD EPYC).", "r²SCAN+rVV10 single point on a slab in our DFT code, with a search for lower electronic states, 2 runs (54 to 59 atoms): 67 to 105 s each on 16 vCPUs (AMD EPYC, Intel Xeon).", "optB88-vdW single point on a slab in our DFT code, with a search for lower electronic states, 2 runs (54 to 59 atoms): 32 to 50 s each on 16 vCPUs (AMD EPYC, Intel Xeon).", "RPBE single point on a slab in our DFT code, with a search for lower electronic states, 2 runs (54 to 59 atoms): 15 to 16 s each on 16 vCPUs (AMD EPYC).", "searches for saddles and their ends with a learned potential, and not DFT (59 atoms): 17 s on one shared H100.", "rev-vdW-DF2 force constants of an adsorbate by finite differences in our DFT code (59 atoms): 356 s on 16 vCPUs (AMD EPYC)."]}